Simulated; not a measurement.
{"formula": "SrGa2O4", "space_group": "P2_1/c", "property": "point defect", "of": {"defect": "O vacancy", "site": ["O", "4e", 0.4524, 0.135, 0.472]}, "method": {"name": "DD-RSH-CAM supercell at one k-point, with the atoms relaxed from where r²SCAN left them after a search in PBEsol, and corrected for its size, with r²SCAN's changes of energy in a larger supercell of 224 atoms", "program": "VASP 6.6.1, with our DFT code for the band gap and the permittivities, and pydefect 0.10.1 for the correction", "known_error": "Seven anion vacancies' levels were 0.2 eV from measured ones on average; those tests had no larger supercell and no relaxation in the hybrid."}, "notes": ["Only the nearest neighbours are listed, so longer bonds may be left out. An element's sites are numbered in the order in which the structure lists them.", "In our tests on nine oxides of Zn, Cd or main-group metals, DD-RSH-CAM's gap was always wider than the measured one, by 0.7 eV on average. So this gap may be too wide, and levels may lie nearer one edge or both than is given.", "The remaining notes are on the crystal's structure and ground state.", "The gap in r²SCAN is typically 20 to 30% too narrow, by our tests."], "caution": "Some of these results are doubtful; see the notes after them.", "structure": {"cell": {"a": 8.119, "b": 10.752, "c": 12.002, "beta": 131.05}, "sites": [["Sr", "4e", 0.2035, 0.1532, 0.1994], ["Sr", "4e", 0.2208, 0.6089, 0.2256], ["Ga", "4e", 0.1683, 0.1144, 0.905], ["Ga", "4e", 0.2585, 0.6142, 0.9296], ["Ga", "4e", 0.3486, 0.1371, 0.5677], ["Ga", "4e", 0.4025, 0.6348, 0.593], ["O", "4e", 0.0829, 0.5353, 0.7498], ["O", "4e", 0.1056, 0.2413, 0.4542], ["O", "4e", 0.1852, 0.7164, 0.4163], ["O", "4e", 0.2449, 0.5197, 0.0524], ["O", "4e", 0.3165, 0.0266, 0.0794], ["O", "4e", 0.3144, 0.1165, 0.8355], ["O", "4e", 0.4524, 0.135, 0.472], ["O", "4e", 0.4637, 0.7176, 0.7516]], "relaxed_in": "r²SCAN", "starting_structure": "a calculated one from the Materials Project"}, "values": {"host_band_gap_eV": 6.62, "stable_charges": [2, 0], "further_charges_may_be_stable": true, "transition_levels": [{"charges": "+2/0", "above_valence_band_eV": 3.87, "below_conduction_band_eV": 2.74}]}, "ground_state": {"method": "r²SCAN", "program": "our DFT code", "energy_above_hull_meV_per_atom": 0, "magnetic_order": "none"}, "notes_on_the_results": {"notes": ["Charges from +2 to 0 were calculated, in a supercell of 112 atoms whose images lie 12.0 Å apart. There, at one mean-value k-point, away from Γ, VASP relaxed 22 defect structures with PBEsol, and then, with r²SCAN, the best at each charge that the defect held. A relaxation stops, often at its first step in the second functional, once it is predicted to gain under 4 meV more in the first or 8 meV in the second, and that gain is counted. One that runs out of steps may have up to 50 meV left. The size correction (after Kumagai and Oba) uses a static permittivity of 8.9 to 13.2 by axis. Each of three sites of O had its own search through the charges. The numbers here are for the site O7, on which the defect costs least in r²SCAN, to within 0.1 eV, in mid-gap. Of the eight sites that O has, only three were calculated.", "VASP then relaxed the perfect cell and three of the defect's structures in DD-RSH-CAM, on the same lattice. The perfect cell's atoms moved by up to 0.11 Å, which gained 0.68 eV, and the defect's structures were given the same moves beforehand. The valence-band top is the perfect cell's highest level, moved by r²SCAN's step from its k-point to the true top. The gap of 6.62 eV is DD-RSH-CAM's by our DFT code on r²SCAN's structure, plus the 0.13 eV by which relaxing widened it at the cell's k-point. DD-RSH-CAM's share of exact exchange falls from 100% at short range to 31% at long range, which is the inverse of the crystal's electronic permittivity, and is half way between at 0.4 Å.", "With r²SCAN, VASP also relaxed the states that are stable or nearly so in a larger supercell, of 224 atoms whose images lie 16.1 Å apart, and corrected them likewise. That changed their energies by +0.03 eV at +2, +0.02 eV at +1 and 0.00 eV at 0. DD-RSH-CAM wasn't run in that cell, and its energies at those charges are given the same changes.", "As the Fermi level rises through the gap, the defect's charge goes from +2 to 0. (+2/0) lies 3.87 eV above the valence-band top and 2.74 eV below the conduction-band bottom. It takes more than one electron at once (negative U), and there the charge +1 lies 0.43 eV higher. No negative state was found to be stable in the gap.", "Counting from the valence-band top, the study from r²SCAN's energies, in HSE06's gap of 4.5 eV, has (+2/0) at 2.24 eV. That puts (+2/0) 2.29 eV below HSE06's conduction-band bottom.", "At a charge of +2, one Ga atom nearby moves 1.0 Å away from the site, and then has 4 O at 1.77 to 2.07 Å. At a charge of 0, its 2 nearest Ga (at first 1.80 Å away) move about 0.25 Å inwards.", "The defect's own relaxation in DD-RSH-CAM gained 0.28 eV at +2, 0.12 eV at +1 and 0.08 eV at 0.", "The following capture's numbers are only for information, and aren't settled, since one of its two states isn't counted as stable. At a charge of 0 the defect can capture a hole from the valence-band top, which frees 3.45 eV. The atoms then move, by 4.1 amu^½ Å in mass-weighted distance, and give 1.54 eV to phonons, so the emission peaks at 1.91 eV. Of that relaxation, 0.38 eV is the correction for the cell's size, mostly for the ions' polarisation beyond it. The motion and its forces are only those within the cell. By the forces that set off that motion, the phonons' mean energy is 52 meV, and so the Huang–Rhys factor is 29. That makes the band 0.67 eV wide at half its height in the cold, and 0.76 eV at 300 K. The two states' parabolas cross 0.59 eV up, which is the classical barrier to capture without light. Any error in DD-RSH-CAM's gap passes into these energies. This capture is at the level (+1/0), 3.45 eV above the valence-band top and 3.17 eV below the conduction-band bottom. That isn't among the levels above, since the state at a charge of +1 misses being stable by 0.43 eV where it comes nearest. In that state, with one unpaired electron and 63% of the atoms' spin on two Ga and two O, its 2 nearest Ga (at first 1.80 Å away) move about 0.05 Å inwards.", "No run was made at a negative charge, since the search stops where PBEsol shows no level of the defect's own for more electrons, so such a state isn't ruled out.", "The levels on the other sites are only for information, and are from r²SCAN's energies in the first supercell, counted from HSE06's valence-band top. On O3 it costs 0.15 eV more in mid-gap, and has (+2/0) at 2.72 eV. On O8 it costs 0.65 eV more in mid-gap, and has (+2/0) at 1.92 eV."]}, "run_times": {"this_property": ["Our DFT code, r²SCAN DFPT permittivity and Born charges with their ground state (56 atoms, 16 k-points, further k-points of its own for the field's response): 1.8 min on 16 vCPUs (AMD EPYC).", "Our DFT code, RPA@r²SCAN dielectric matrix at one q-point with its ground state (56 atoms, 1 k-point, 3,296 empty bands, 100 eV screening cutoff): 6.2 min on 16 vCPUs (Intel Xeon).", "Our DFT code, DD-RSH-CAM single point (56 atoms, 8 k-points): 5.1 min on 32 vCPUs (Intel Xeon).", "Our DFT code, DD-RSH-CAM's screened stand-in single point with band energies (56 atoms, 8 k-points, bands at 5 k-points): 7.2 min on 32 vCPUs (Intel Xeon).", "Our DFT code, r²SCAN single point (56 atoms, 16 k-points): 11 s on 16 vCPUs (AMD EPYC).", "Our DFT code, HSE06 single point with band energies (56 atoms, 8 k-points, bands at 5 k-points): 5.8 min on 32 vCPUs (AMD EPYC).", "Our DFT code, r²SCAN single point with band energies (56 atoms, 36 k-points, bands at 4 k-points): 20 s on 16 vCPUs (AMD EPYC).", "Our DFT code, r²SCAN DFPT Γ-point phonons, permittivity and Born charges with their ground state (56 atoms, 16 k-points, further k-points of its own for the field's response): 9.4 min on 16 vCPUs (AMD EPYC).", "pydefect, finite-size charge corrections, 24 runs: 2 to 4 s each on 4 vCPUs, summing to 62 s.", "Its runs, timed or not, include those on the perfect crystal, and the semilocal search for the defect's structures."]}}